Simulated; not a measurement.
{"formula": "La3SbO7", "space_group": "Cmcm", "property": "electric field gradients and quadrupole couplings", "method": {"name": "r²SCAN", "program": "dft", "known_error": "In our tests on 74 crystals, 83 quadrupole couplings of various elements lay typically 10% from the measured ones, and within 25% four times in five, though small ones can be far off."}, "notes": ["The gradients are for atoms at rest. Vzz is the tensor's principal value of largest size. A coupling is the size of eQVzz/h, for the isotope's tabulated quadrupole moment Q (Stone, IAEA, INDC(NDS)-0833, 2021). A site's number counts its element's sites in the structure's order.", "Spin–orbit coupling is left out, which can move the gradients at and beside Sb. In our tests it moved some heavy elements' by next to nothing, and Bi's in Bi₂Se₃ by over half.", "The remaining notes are on the crystal's structure and ground state.", "The gap in r²SCAN is typically 20 to 30% too narrow, by our tests."], "caution": "Some of these results are doubtful; see the notes after them.", "values": {"sites": {"La1": {"Vzz_1e21_V_per_m2": -20.7, "asymmetry": 0.79, "isotope": "139La", "quadrupole_coupling_size_MHz": 103, "highest_NQR_line_MHz": 20.6}, "La2": {"Vzz_1e21_V_per_m2": -18.4, "asymmetry": 0.97, "isotope": "139La", "quadrupole_coupling_size_MHz": 91.7, "highest_NQR_line_MHz": 17.6}, "Sb": {"Vzz_1e21_V_per_m2": 11.5, "asymmetry": 0.07, "Vzz_axis": "towards a neighbouring O", "isotope": "121Sb", "quadrupole_coupling_size_MHz": 151, "highest_NQR_line_MHz": 45.2}, "O1": {"Vzz_1e21_V_per_m2": 9.54, "asymmetry": 0.08, "isotope": "17O", "quadrupole_coupling_size_MHz": 5.91, "highest_NQR_line_MHz": 1.77}, "O2": {"Vzz_1e21_V_per_m2": 1.35, "asymmetry": 0.97, "isotope": "17O", "quadrupole_coupling_size_MHz": 0.834, "highest_NQR_line_MHz": 0.222}, "O3": {"Vzz_1e21_V_per_m2": 7.96, "asymmetry": 0.24, "isotope": "17O", "quadrupole_coupling_size_MHz": 4.93, "highest_NQR_line_MHz": 1.46}}}, "structure": {"cell": {"a": 11.181, "b": 7.618, "c": 7.765}, "sites": [["La", "4a", 0, 0, 0], ["La", "8g", 0.2275, 0.2968, 0.25], ["Sb", "4b", 0, 0.5, 0], ["O", "4c", 0, 0.4242, 0.25], ["O", "8g", 0.1305, 0.0236, 0.25], ["O", "16h", 0.1243, 0.3167, 0.5345]], "relaxed_in": "r²SCAN", "starting_structure": "a calculated one from the Materials Project"}, "ground_state": {"method": "r²SCAN", "program": "dft", "energy_above_hull_meV_per_atom": 0, "magnetic_order": "none"}, "notes_on_the_results": {"notes": ["By Löwdin's projections, Sb's p orbital along the axis of Vzz holds 0.58 electrons, and the two across it 0.60 each on average. These counts move charge from anions to cations, so they compare only between sites with like neighbours, and to about 0.03 electron. So small an imbalance says little about the gradient.", "Where the asymmetry is near 1, Vzz's sign and axis say little.", "The remaining notes are on the crystal's structure and ground state.", "Learned potentials relaxed some other structures of this formula and put them higher, and DFT didn't calculate them, so one may still be lower."]}, "run_times": {"this_property": ["r²SCAN single point with electric field gradients (22 atoms, 128 k-points): 16 s on 4 vCPUs (AMD EPYC).", "r²SCAN single point (22 atoms, 128 k-points): 29 s on 4 vCPUs (AMD EPYC).", "Together these used 3.0 vCPU-minutes."]}}